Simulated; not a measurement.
{"title": "Y dissolved in Al₃Sc", "series": ["Guests in Al₃Sc, on the Al site", "Guests in Al₃Sc, on the Sc site", "Y in intermetallic compounds, on a host atom's site"], "method": "Plane-wave PAW DFT in our DFT code, in a neutral periodic cell of the ideal crystal, of fixed size, at 0 K, with no zero-point energy or spin–orbit coupling. The learned potential PET-OMat-S 1.0 proposed starting structures, and gives none of the values. r²SCAN relaxed them with quicker settings: a 2×2×2 k-mesh, a smearing of 0.2 eV, coarser grids, larger cores for a host's late metals, and plane waves that fade out around 390 eV. r²SCAN's energies are single points at those structures, on a 6×6×6 mesh (interpolated from a coarser one) with that cutoff at 390 eV and a search for lower electronic and magnetic states, and are extrapolated from a smearing of 0.1 eV to none. PBEsol, RPBE and optB86b-vdW gave single points on the coarse mesh, with spin only where r²SCAN has moments and with those structures stretched to each one's own lattice, and take r²SCAN's correction for the mesh.", "definitions": "A solution energy is that of putting one guest atom in the crystal, and is positive where that costs energy. The guest comes from hexagonal close-packed Y. A removed host atom goes to a reservoir at either of two limits. Each is where the host meets that pure element (face-centred cubic Al; hexagonal close-packed Sc) or, if that comes first, where the other element's vacancies cost nothing. Each method has its own limits, which are named as in r²SCAN. These are outer bounds, which ignore antisites, the host's other compounds and any that the guest would form. A relaxation volume is by how much the defect would swell a free crystal, from the cell's pressure. The strain energy is roughly what that swelling would take off the solution energy, and hasn't been taken off. A route's highest saddle includes the making of any vacancy, and so is its activation energy in equilibrium, along its easiest direction. Routes and sites that aren't listed aren't compared, and may be lower.", "known_errors": "These solution energies haven't been checked against measurements. In compounds, activation energies were on average 51% off the measured ones, and 9 of 10 were too high. That misses our mark for the values. In tests, a final mesh 1.6 times as dense moved 9 solution energies by 0.03 eV on average (0.9% of their size, and 0.06 eV at most). Cells of twice the size moved 15 solution energies by 0.05 eV on average (1.4% of their size, and 0.19 eV at most). VASP in our DFT code's place moved 9 solution energies by 0.01 eV on average (0.3% of their size, and 0.03 eV at most).", "doubts": ["Some of these results are doubtful; see the notes after them."], "host": {"name": "Al₃Sc", "structure": "Cu₃Au type", "space_group": "Pm-3m (221)", "r²SCAN lattice constants, Å": [4.087, 4.087, 4.087], "r²SCAN bulk modulus, GPa": 94, "supercell": "108 sites, at least 12.26 Å from their images", "formation energy, eV per atom": {"r²SCAN": -0.49, "PBEsol": -0.47, "RPBE": -0.44, "optB86b-vdW": -0.48}, "r²SCAN mean Bader charges, e": {"Al": -0.42, "Sc": 1.25}, "r²SCAN chemical potentials, in eV from the pure elements'": {"Al-rich": {"Al": 0.0, "Sc": -1.97}, "Sc-rich": {"Al": -0.66, "Sc": 0.0}}}, "sites": {"on the Al site": {"solution energy, eV": {"against pure Al": {"r²SCAN": 1.89, "PBEsol": 1.74, "RPBE": 1.65, "optB86b-vdW": 1.67}, "Al-rich": {"r²SCAN": 1.89, "PBEsol": 1.74, "RPBE": 1.65, "optB86b-vdW": 1.67}, "Sc-rich": {"r²SCAN": 1.23, "PBEsol": 1.11, "RPBE": 1.07, "optB86b-vdW": 1.03}}, "agreement": "r²SCAN, PBEsol, RPBE and optB86b-vdW put its value against pure Al from 1.65 to 1.89 eV, a spread of 13% of r²SCAN's value.", "in r²SCAN": {"guest's nearest atoms' distances, Å": {"Al": [2.96, 2.96, 2.96, 2.96, 2.97, 2.97, 2.97, 2.97], "Sc": [3.01, 3.01, 3.01, 3.01]}, "guest's Bader charge, e": 1.07, "guest's Bader volume, Å³": 16.2, "guest's moment, μB": 0.0, "relaxation volume, Å³": 20.0, "those distances in the perfect crystal, Å": {"Al": [2.89, 2.89, 2.89, 2.89, 2.89, 2.89, 2.89, 2.89], "Sc": [2.89, 2.89, 2.89, 2.89]}, "guest's distance from the site, Å": 0.01, "largest move of a host atom, Å": 0.12, "strain energy of the fixed cell, eV": 0.06, "atoms around the guest (x y z from it, Å)": "Al -2.12 0.00 2.06; Al 0.00 -2.12 2.06; Al 0.00 2.12 2.06; Al 2.12 0.00 2.06; Al 0.00 -2.12 -2.08; Al -2.12 0.00 -2.08; Al 2.12 0.00 -2.08; Al 0.00 2.12 -2.08; Sc -2.13 -2.13 -0.01; Sc 2.13 -2.13 -0.01; Sc -2.13 2.13 -0.01; Sc 2.13 2.13 -0.01"}}, "on the Sc site": {"solution energy, eV": {"against pure Sc": {"r²SCAN": 0.32, "PBEsol": 0.23, "RPBE": 0.24, "optB86b-vdW": 0.24}, "Al-rich": {"r²SCAN": -1.65, "PBEsol": -1.66, "RPBE": -1.51, "optB86b-vdW": -1.68}, "Sc-rich": {"r²SCAN": 0.32, "PBEsol": 0.23, "RPBE": 0.24, "optB86b-vdW": 0.24}}, "agreement": "r²SCAN, PBEsol, RPBE and optB86b-vdW put its value against pure Sc from 0.23 to 0.32 eV, a spread of 28% of r²SCAN's value.", "in r²SCAN": {"guest's nearest atoms' distances, Å": {"Al": [2.94, 2.94, 2.94, 2.94, 2.94, 2.94, 2.94, 2.94, 2.94, 2.94, 2.94, 2.94]}, "guest's Bader charge, e": 1.16, "guest's Bader volume, Å³": 15.2, "guest's moment, μB": 0.0, "relaxation volume, Å³": 8.2, "those distances in the perfect crystal, Å": {"Al": [2.89, 2.89, 2.89, 2.89, 2.89, 2.89, 2.89, 2.89, 2.89, 2.89, 2.89, 2.89]}, "guest's distance from the site, Å": 0.0, "largest move of a host atom, Å": 0.05, "strain energy of the fixed cell, eV": 0.01, "atoms around the guest (x y z from it, Å)": "Al -2.08 -2.08 0.00; Al 0.00 -2.08 2.08; Al -2.08 0.00 2.08; Al -2.08 0.00 -2.08; Al -2.08 2.08 0.00; Al 2.08 0.00 2.08; Al 0.00 -2.08 -2.08; Al 2.08 -2.08 0.00; Al 0.00 2.08 2.08; Al 0.00 2.08 -2.08; Al 2.08 0.00 -2.08; Al 2.08 2.08 0.00"}}}, "compared": {"Al-rich": {"lowest of these sites": {"r²SCAN": "Sc site", "PBEsol": "Sc site", "RPBE": "Sc site", "optB86b-vdW": "Sc site"}, "each route's highest saddle over the guest on its lowest site, eV": {"by Al vacancies": {"r²SCAN": 6.04, "PBEsol": 5.84, "RPBE": 5.35, "optB86b-vdW": 5.64}}}, "Sc-rich": {"lowest of these sites": {"r²SCAN": "Sc site", "PBEsol": "Sc site", "RPBE": "Sc site", "optB86b-vdW": "Sc site"}, "each route's highest saddle over the guest on its lowest site, eV": {"by Al vacancies": {"r²SCAN": 2.76, "PBEsol": 2.69, "RPBE": 2.44, "optB86b-vdW": 2.44}}}}, "notes_on_the_results": {"doubts": ["The route by Al vacancies has doubts, which its own record lists."]}, "run_times": ["r²SCAN relaxation of the perfect supercell, in our DFT code (108 atoms): 33 s on 16 vCPUs (AMD EPYC).", "r²SCAN single points at the full cutoff, on the fine mesh with a search for lower electronic states, and on the coarse mesh, in our DFT code (108 atoms): 453 s on 16 vCPUs (AMD EPYC).", "single points in PBEsol, RPBE, optB86b-vdW, in our DFT code (108 atoms): 71 s on 8 vCPUs (AMD EPYC).", "relaxations of a reference crystal or molecule in each functional, in our DFT code, 8 runs (1 to 4 atoms): 5 to 22 s each on 8 vCPUs (AMD EPYC, Intel Xeon).", "a search for single sites' forms with the learned potential PET-OMat-S 1.0, which only proposes structures, 2 runs (108 atoms): 50 s each on 4 vCPUs (AMD EPYC, Intel Xeon).", "r²SCAN relaxations of one site, in our DFT code, 2 runs (108 atoms): 31 to 38 s each on 8 vCPUs (AMD EPYC).", "r²SCAN single points at the full cutoff, on the fine mesh with a search for lower electronic states, and on the coarse mesh, in our DFT code, 2 runs (108 atoms): 24 to 28 s each on one H100.", "single points in PBEsol, RPBE, optB86b-vdW, in our DFT code, 2 runs (108 atoms): 9 to 20 s each on one H100."]}